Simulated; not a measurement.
{"formula": "Ba2BiInSe5", "space_group": "Cmc2_1", "property": "relaxed structure and ground state", "method": {"name": "HSEsol", "program": "dft", "in_general": "The crystal is relaxed with density functional theory in a plane-wave PAW code, using HSEsol, a hybrid of PBEsol with a quarter of exact exchange at short range, with spin. DFT starts from a learned potential's guess (PET-MAD or PET-OMat) where that lies near the starting structure, and from the starting structure too where the guess goes far. A few collinear magnetic orders are tried wherever a moment survives, and the relaxation keeps the starting symmetry unless such an order lowers it. All this is at 0 K, for perfectly ordered crystals, without zero-point energy, spin–orbit coupling, a Hubbard U or long-range dispersion forces. Here r²SCAN relaxes each crystal first and searches its magnetic orders. HSEsol then relaxes it again on a coarser k-mesh, and its energy is corrected to the usual mesh by the change that r²SCAN shows between the two. In HSE06, where we tested it, that leaves an error of about 2 meV per atom in an insulator, and up to 20 in a metal. Where both functionals give a crystal no moments and a gap of over 0.15 eV, and r²SCAN shows that the coarser mesh displaces its structure, that is corrected in the same way.", "caveats": ["Spin–orbit coupling, which is left out, may narrow this gap. In our tests on 266 insulators with bismuth, pooled over methods from PBE and r²SCAN to hybrids and G₀W₀, it took 0.45 eV off the gap in the median, and up to 1.7.", "HSEsol keeps HSE06's screening length, which HSE06's authors chose partly by its agreement with 13 solids' measured band gaps, and this crystal may have been among them."]}, "structure": {"cell": {"a": 4.284, "b": 19.001, "c": 13.135}, "sites": [["Ba", "4a", 0, 0.1132, 0], ["Ba", "4a", 0, 0.1287, 0.3734], ["Bi", "4a", 0, 0.2163, 0.6628], ["In", "4a", 0, 0.4414, 0.2427], ["Se", "4a", 0, 0.0451, 0.631], ["Se", "4a", 0, 0.2839, 0.0173], ["Se", "4a", 0, 0.3127, 0.3192], ["Se", "4a", 0, 0.3577, 0.6845], ["Se", "4a", 0, 0.496, 0.9129]], "relaxed_in": "HSEsol", "starting_structure": "a measured one from the Crystallography Open Database", "before_relaxation": {"space_group": "Cmc2_1", "cell": {"a": 4.328, "b": 19.117, "c": 13.181}, "sites": [["Ba", "4a", 0, 0.1128, 0], ["Ba", "4a", 0, 0.1284, 0.3758], ["Bi", "4a", 0, 0.218, 0.6638], ["In", "4a", 0, 0.4408, 0.2426], ["Se", "4a", 0, 0.0444, 0.6325], ["Se", "4a", 0, 0.2837, 0.0185], ["Se", "4a", 0, 0.3123, 0.321], ["Se", "4a", 0, 0.3587, 0.6855], ["Se", "4a", 0, 0.4965, 0.9127]]}}, "values": {"volume_Å3_per_atom": 29.7, "density_g_per_cm3": 6.17, "formation_energy_eV_per_atom": -1.39, "band_gap_eV": 1.74, "least_direct_gap_eV": 2.09, "magnetic_order": "none"}, "measured": ["Measured at an unlisted temperature: a = 4.328 Å, b = 19.117 Å and c = 13.181 Å (Lin et al., Journal of Materials Chemistry, 2012; COD 7215114). The relaxed volume is 2.0% smaller. In the measured cell, the relaxed fractional coordinates put every atom within 0.04 Å of its measured place."], "notes_on_the_results": {"notes": ["Relaxed Ba₂BiInSe₅: space group Cmc2_1, 18 atoms in the primitive cell, 29.70 Å³ per atom, 6.17 g/cm³", "Neighbours: Ba1 and Ba2 have 8 Se at 3.24 to 3.74 Å. Bi has 6 Se at 2.70 to 3.28 Å [BiSe₆ octahedron, uneven bonds, angles 85 to 97°]. In has 4 Se (1 at 2.53, 2 at 2.61 and 1 at 2.64 Å) [InSe₄ tetrahedron, angles 96 to 117°]. Se1 has 2 In at 2.61 Å (110° apart), 1 Bi at 3.28 Å and 2 Ba at 3.47 and 3.74 Å. Se2 has 2 Bi at 2.87 Å (97° apart) and 3 Ba (1 at 3.25 and 2 at 3.30 Å). Se3 has 1 In at 2.64 Å, 2 Bi at 3.02 Å and 3 Ba (2 at 3.49 and 1 at 3.57 Å). Se4 has 1 Bi at 2.70 Å and 4 Ba (2 at 3.28 and 2 at 3.29 Å). Se5 has 1 In at 2.53 Å and 4 Ba (2 at 3.24 and 2 at 3.29 Å). The shortest Bi–In distance is 3.83 Å.", "Formation energy: −1.390 eV per atom, from bcc Ba (space group Im-3m), rhombohedral Bi (space group R-3m), tetragonal In (space group I4/mmm) and trigonal Se (space group P3_121).", "Magnetism: no moments.", "r²SCAN had relaxed the crystal to 31.07 Å³ per atom.", "Band gap (HSEsol): 1.74 eV, indirect, from a point near k = (0.26, 1, 0) to Γ. The least direct gap is 2.09 eV, at Γ. Spin–orbit coupling, which is left out, may narrow this gap. In our tests on 266 insulators with bismuth, pooled over methods from PBE and r²SCAN to hybrids and G₀W₀, it took 0.45 eV off the gap in the median, and up to 1.7. On this structure r²SCAN's gap is 1.48 eV, and its least direct gap is 1.77 eV. Here k is in the reciprocal axes of the conventional cell."]}, "run_times": {"this_calculation": ["r²SCAN single point, 4 runs (18 atoms): from 28 s (10 k-points) to 95 s (80 k-points) on 4 vCPUs, summing to 4.0 min.", "r²SCAN relaxation (18 atoms, 20 k-points, 7 steps): 14 s on 16 vCPUs (AMD EPYC).", "HSEsol relaxation (18 atoms, 10 k-points, 6 steps): 8.4 min on 16 vCPUs (AMD EPYC).", "r²SCAN single point with band energies (18 atoms, 20 k-points, bands at 48 k-points): 17 s on 16 vCPUs (AMD EPYC).", "r²SCAN single point with band energies, 2 runs (18 atoms, 20 k-points): 39 s (bands at 6 k-points) and 51 s (bands at 10 k-points) on 4 vCPUs (Intel Xeon).", "HSEsol single point with band energies (18 atoms, 40 k-points, bands at 1 k-point): 5.1 min on 32 vCPUs (AMD EPYC).", "Together these used 5.5 vCPU-hours."]}}